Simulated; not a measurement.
{"formula": "Cu5Zn", "space_group": "P-62m", "property": "plasma frequency and Fermi velocity", "method": {"name": "r²SCAN", "program": "The DFT code and BoltzTraP2 26.3.1", "known_error": "In our tests on 28 metals, its plasma frequencies missed the measured ones by 13% in the median and were mostly too high, most of all in the magnets Fe and FeSn, at 1.7 and 2.6 times the measured."}, "notes": ["BoltzTraP2 interpolated the bands from 576 irreducible k-points. The sums over the Fermi surface are at 300 K, without spin–orbit coupling. The plasma frequency is Drude's, unscreened. All electrons are taken to have one mean free path λ, which isn't calculated. Correlations that make electrons heavier are left out."], "structure": {"cell": {"a": 4.417, "c": 4.169}, "sites": [["Cu", "2c", "1/3", "2/3", 0], ["Cu", "3g", 0.3365, 0, 0.5], ["Zn", "1a", 0, 0, 0]], "relaxed_in": "r²SCAN", "starting_structure": "a calculated one from the Alexandria database"}, "values": {"plasma_frequency_eV": 8.49, "rms_fermi_velocity_1e5_m_per_s": 11.0, "resistivity_times_mean_free_path_1e-16_ohm_m2": 7.67, "lowest_plasma_frequency_eV": 8.27, "highest_plasma_frequency_eV": 8.91, "resistivity_times_mean_free_path_along_best_axis_1e-16_ohm_m2": 7.23, "resistivity_times_mean_free_path_along_worst_axis_1e-16_ohm_m2": 7.91}, "ground_state": {"method": "r²SCAN", "program": "dft", "energy_above_hull_meV_per_atom": 3, "magnetic_order": "none"}, "notes_on_the_results": {"notes": ["The plasma frequency is 8.27 eV in the ab plane and 8.91 along c, with a root mean square of 8.49. On their own k-mesh, these sums have 0.27 states per eV and atom at the Fermi level.", "The resistivity times λ is 7.91 × 10⁻¹⁶ Ω m² in the ab plane and 7.23 along c, with a harmonic mean of 7.67."]}, "run_times": {"this_property": ["r²SCAN single point with band energies, 4 runs (6 atoms, 810 k-points): from 20 s (bands at 96 k-points) to 71 s (bands at 320 k-points) on 4 vCPUs (Intel Xeon), summing to 2.8 min.", "r²SCAN single point with band energies (6 atoms, 810 k-points, bands at 576 k-points): 33 s on 16 vCPUs (Intel Xeon).", "BoltzTraP2, band interpolation and Boltzmann transport, 3 runs (6 atoms, 5 bands): from 11 s (96 irreducible k-points) to 15 s (576 irreducible k-points) on 4 vCPUs (Intel Xeon), summing to 39 s.", "Together these used 22 vCPU-minutes."]}}